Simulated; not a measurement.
{"formula": "Tl3RuBr2F6", "space_group": "C2/m", "property": "plasma frequency and Fermi velocity", "method": {"name": "r²SCAN", "program": "The DFT code and BoltzTraP2 26.3.1", "known_error": "In our tests on 28 metals, its plasma frequencies missed the measured ones by 13% in the median and were mostly too high, most of all in the magnets Fe and FeSn, at 1.7 and 2.6 times the measured."}, "notes": ["BoltzTraP2 interpolated the bands from 1353 irreducible k-points. The sums over the Fermi surface are at 300 K, without spin–orbit coupling, averaged over magnetic domains. The plasma frequency is Drude's, unscreened. All electrons are taken to have one mean free path λ, which isn't calculated. Correlations that make electrons heavier are left out.", "These are the figures of the magnetic order that is given, and can change much with that order.", "The remaining notes are on the crystal's structure and ground state.", "Without a U, r²SCAN can turn an insulating oxide or halide with moments into a metal.", "The magnetic orders were compared without spin–orbit coupling, which is strong on Ru, and can change which is lowest.", "r²SCAN can give a metal moments that are too large, or that the real one lacks, and can choose the wrong order."], "caution": "Some of these results are doubtful; see the notes after them.", "structure": {"cell": {"a": 15.51, "b": 7.634, "c": 5.028, "beta": 91.71}, "sites": [["Tl", "2a", 0, 0, 0], ["Tl", "4f", 0.25, 0.25, 0.5], ["Ru", "2d", 0, 0.5, 0.5], ["Br", "4i", 0.2033, 0, 0.0011], ["F", "4i", 0.3912, 0, 0.6569], ["F", "8j", 0.0409, 0.3228, 0.73]], "relaxed_in": "r²SCAN", "starting_structure": "a calculated one from the Alexandria database"}, "values": {"plasma_frequency_eV": 0.46, "rms_fermi_velocity_1e5_m_per_s": 1.1, "resistivity_times_mean_free_path_1e-16_ohm_m2": 363, "lowest_plasma_frequency_eV": 0.27, "highest_plasma_frequency_eV": 0.6, "resistivity_times_mean_free_path_along_best_axis_1e-16_ohm_m2": 281, "resistivity_times_mean_free_path_along_worst_axis_1e-16_ohm_m2": 447}, "ground_state": {"method": "r²SCAN", "program": "dft", "energy_above_hull_meV_per_atom": 77, "magnetic_order": "antiferromagnetic", "kind_of_order_is_decided_in_this_method": false}, "notes_on_the_results": {"notes": ["The plasma frequency is 0.60 eV at 2° from c, 0.45 along b and 0.27 at 2° from the normal to the bc plane, with a root mean square of 0.46. On their own k-mesh, these sums have 0.17 states per eV and atom at the Fermi level.", "The resistivity times λ is 281 × 10⁻¹⁶ Ω m² at 7° from c, 404 along b and 447 at 7° from the normal to the bc plane, with a harmonic mean of 363.", "In this method it has few carriers, whose number rests on a slight overlap of the bands, so these figures are only rough.", "The remaining notes are on the crystal's structure and ground state.", "The magnetic order is undecided, since the lowest states are too close to rank with confidence."]}, "run_times": {"this_property": ["r²SCAN single point with band energies, 10 runs (24 atoms, 192 k-points, spin-polarised): from 1.9 min (bands at 76 k-points) to 7.7 min (bands at 451 k-points) on 16 vCPUs (Intel Xeon), summing to 33 min.", "BoltzTraP2, band interpolation and Boltzmann transport, 4 runs (24 atoms, 10 bands): from 3 s (76 irreducible k-points) to 9 s (1,353 irreducible k-points) on 4 vCPUs (Intel Xeon), summing to 18 s.", "Together these used 8.9 vCPU-hours."]}}